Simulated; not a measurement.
{"defect": "a dangling bond on Si, backed by three Si (a centre of the Pb family)", "passivant": "N in place of the Si", "place": "0.9 Å into the Si from interface 1, Si(001) under SiO₂", "stack": "SiO₂ on Si(001) (model 3)", "series": ["one dangling bond's passivants (at H106, a dangling bond on Si, backed by three Si (a centre of the Pb family)) in a stack of SiO₂ on Si(001) (model 3), by the passivant", "N in place of the X (X is the site's own atom), at the dangling bond that H106 leaves in a stack of SiO₂ on Si(001) (model 3), and in stacks of the same bonding, by the channel's share of Ge"], "model": "The clean cell has 208 atoms and is 10.9 × 10.9 Å in the plane. It repeats 18 Å of Si and 12 Å of amorphous SiO₂, with no vacuum. In the plane the Si has r²SCAN's lattice constant (a = 5.444 Å). The film is one small, fully bonded network of about 2.2 g/cm³, which stands in for the glass. The channel's atoms with one, two and three bonds to O number 2, 5 and 2 at interface 1, and 2, 5 and 0 at interface 2. The cell is one of 48 networks that were annealed by switching bonds under a model of springs, with six H atoms on chosen sorts of site. The learned potential PET-MAD relaxed the lowest, and r²SCAN chose among eight for a low energy, a clean gap, a small field in the channel and a usual density. The cell was aged until 47 anneals and pushes with PET-MAD proposed nothing that r²SCAN put 0.01 eV lower. r²SCAN then relaxed its atoms and its period. A real interface has many local structures, and this is only one. The disorder of so small a cell leaves a built-in field of about 0.5 V/nm in the film, in HSE06, which shifts its levels with depth.", "method": "Plane-wave PAW DFT in our DFT code, with waves that fade out about a cutoff of 510 eV and end at 561, the one k-point (¼, ¼, ¼) and 0.01 eV of Gaussian smearing. The meta-GGA r²SCAN and the screened hybrid HSE06 each relaxed all the atoms, at a fixed lattice. The learned potential PET-MAD, which knows no charge, relaxed 10 starts of the bare defect and 17 with the passivant, and proposed their forms. Rough neutral single points, and then the relaxed states' orbitals, suggested which charges could be stable with the Fermi level between about -1.6 and 2.7 eV on HSE06's scale below. No charge past ±4 was tried, nor past ±2 in a cell that differs from the clean one only by an O atom or an added H. r²SCAN relaxed the likeliest forms, and any that were built by rule, with the charge +1, 0 or −1 when bare and +1, 0, −1 or −2 with the passivant. HSE06 relaxed the lowest of them, and further starts. Each charge's lowest state was then solved again with a free spin and a search for lower electronic states. A charge counts only if it stays at the defect, and its periodic images are removed by this study's own solution of Komsa and Pasquarello's model for layered dielectrics. The single points are only of the charges that HSE06 holds. So small a cell can't show a shallow level. A layer's band edges are calculated apart, in the same functional on a k-mesh, and lined up by the potential at its inner atoms. They are the bulk material's, and lack a thin layer's confinement, though a monolayer's are those of the lone sheet. A crystal's have r²SCAN's shift from spin–orbit coupling, which nothing else has, and a glass's lie in the tails of its bands. No energy has vibrations or temperature.", "known_errors": "Against 10 measured activation energies of H₂'s reaction with dangling bonds and of the H's loss, with zero-point terms, HSE06 was 0.35 eV off on average (16% of their size). That missed our marks, but beat predicting no change between like cases. The others' mean misses were: HISS 0.36 eV (17%), r²SCAN 0.39 eV (18%). At the Si and Ge of a channel, its barriers counted from H₂ in the gas were on average 0.33 eV too low (21%), and its energies to free an H atom 0.48 eV too high (18%). Some of the measured barriers count from H₂ dissolved in the oxide, which could move that first error by 0.1 eV (6%) either way. Those are all in Si, SiGe, SiC or SiO₂, and no other material's, passivant's or step's energy was checked. r²SCAN's anharmonic X–H stretches were on average 2.6% from 12 measured ones, some of them on free surfaces. That failed our check, as it did no better between like cases than predicting no change. Against 10 measured levels of dangling bonds at Si and SiC under SiO₂, HSE06 was 0.58 eV off on average (28% of the gap). That failed our check, as it did no better between like cases than predicting no change. On Si its +1/0 levels were on average 0.31 eV too low (28%), and its 0/−1 levels 0.13 eV too high (12%). On SiC those of a C adatom over a second-layer C, which may not be the measured centre, were 2.01 eV too high (62%). Against 46 measured levels of main-group defects in bulk crystals, placed in the middle of such stacks' channels, HSE06 gave a value for 43, and was 0.13 eV off on average (7% of the gap). That missed our marks, but beat predicting no change between like cases. Against 24 measured levels of transition metals placed likewise, HSE06 was 0.18 eV off on average (13% of the gap). That passed our check. Against 9 measured levels in insulators, which are less surely assigned, HSE06 gave a value for 7, and was 0.54 eV off on average (8% of the insulator's calculated gap), mostly too low. That missed our marks, but beat predicting no change between like cases. Against 36 measured valence offsets at insulators, HSE06 was 0.73 eV off on average (36% of their size), mostly too low. That missed our marks, but beat predicting no change between like cases. HSE06's isotropic hyperfine couplings were a median of 22% from 9 measured ones. That missed our marks, but beat predicting no change between like cases. This stack's HSE06 barrier for holes from Si into amorphous SiO₂, as a mean over its interfaces, is 0.69 eV (15%) under the median of 4 laboratories' measurements. This stack's HSE06 barrier for electrons from the valence edge of Si into amorphous SiO₂, as a mean over its interfaces, is 0.55 eV (13%) under the median of 2 laboratories' measurements. A 4×4 k-mesh moved r²SCAN's formation energies of seven defects by up to 0.03 eV (about 1%) in a stack on Si that is 12 Å wide, and a Si vacancy's by 0.18 eV (about 5%) in one of 11 Å. The search for forms had one round unless the method says two, and it can miss a lower one, above all in a glass. After one round, a harder search put some charge over 0.1 eV lower in r²SCAN in 18 of 70 random defects, by 0.55 eV on average (19% of those formation energies) and up to 1.3. After two, a third round did so in 8 of 50 others, by 0.47 eV on average (23% of those formation energies) and up to 1.0. A state with fewer than two unpaired electrons had our DFT code's light search for lower electronic states, and its standard one lowered none of 180 such states. In 139 defects, VASP's r²SCAN levels on the same structures differed by 0.02 eV on average (0.8% of the first layer's HSE06 gap). In 73 cases drawn at random, a wider search from another seed found a passivated form over 0.1 eV lower in r²SCAN for 21, by up to 3.44 eV (74% of its binding energy). In 69 cases, VASP's r²SCAN binding energy on the same structures differed by 0.03 eV on average (0.5%).", "notes": ["Bare: At a level outside the gap of Si, one of the two charges would in time give its carrier to those bands. It stays at the defect here, since this thin cell's gap is wider or its own atoms hold it.", "With the passivant: None of the other charges that were tried gave HSE06 a deep level in that range. This cell can't show a shallow level."], "conventions": "Edges, levels and orbitals count from each functional's own valence edge of Si, where that layer comes nearest to the bare defect. A built-in field makes that edge vary with depth, which moves any energy that changes the charge. A binding energy is what it takes to remove the passivant, and a reaction energy is negative where passivation gives energy off. A solid element has its r²SCAN structure, a dense k-mesh, and no spin unless it's Cr, Mn, Fe, Co or Ni. An energy at an edge or at mid-gap has the Fermi level there in Si, and each defect in its lowest held charge. Atoms keep their numbers in the clean stack, added ones follow those, and z runs across the layers. Each near atom is at its periodic image nearest the defect, so a bond may cross the cell's edge. An IAO charge is an atom's charge in our DFT code's intrinsic atomic orbitals.", "band_edges_eV": {"HSE06": {"Si": {"valence": 0.0, "conduction": 1.13}, "amorphous SiO₂": {"valence": -3.42, "conduction": 4.05}}, "HISS": {"Si": {"valence": 0.0, "conduction": 1.41}, "amorphous SiO₂": {"valence": -3.92, "conduction": 4.62}}, "TASK": {"Si": {"valence": 0.0, "conduction": 1.0}, "amorphous SiO₂": {"valence": -3.24, "conduction": 5.26}}, "r²SCAN": {"Si": {"valence": 0.0, "conduction": 0.76}, "amorphous SiO₂": {"valence": -2.85, "conduction": 3.52}}, "G₀W₀ from HSE06, in the bulk crystal, on HSE06's scale, with no like correction to the defect's levels": {"known_error": "G₀W₀'s edges aren't shown to be better than the hybrids'. It has no vertex terms or vibrations, its gap of Si is 1.41 eV, or 26% over the 1.12 measured at room temperature, and a start from r²SCAN made seven crystals' gaps 6 to 15% narrower.", "Si": {"valence": -0.55, "conduction": 0.86}}}, "reaction_energy_at_mid-gap_eV": {"exchanging atoms with N₂ molecules and Si": {"HSE06": -1.82, "HISS": -1.85, "r²SCAN": -1.94}}, "effect on the gap of Si": {"bare, it has a deep level in the gap; with the passivant, it is neutral across the gap": ["HSE06", "HISS", "r²SCAN"]}, "lowest_held_charges_as_the_Fermi_level_rises_through_that_gap": {"bare": {"HSE06": ["0", "−1"], "HISS": ["+1", "0", "−1"], "TASK": ["0", "−1"], "r²SCAN": ["0", "−1"]}, "passivated": {"HSE06": ["0"], "HISS": ["0"], "r²SCAN": ["0"]}}, "charge_transition_levels_eV": {"bare": {"+1/0": {"HSE06": -0.01, "HISS": 0.08, "TASK": -0.31, "r²SCAN": -0.15}, "0/−1": {"HSE06": 0.85, "HISS": 1.19, "TASK": 0.57, "r²SCAN": 0.59}}, "passivated": "No deep level was found."}, "agreement_of_the_functionals": {"all_give_the_reaction_with_the_elements_one_sign": true, "all_give_one_effect_on_the_gap": true}, "bare_at_mid-gap_in_HSE06": [{"charge": "0", "net_spin_moment_mu_B": 1, "atoms": [{"atom": "Si100", "bonds_angstrom": {"Si105": 2.3, "Si92": 2.311, "Si93": 2.343}, "bond_angles_degrees": [102.0, 113.5, 113.9], "iao_charge": -0.08, "iao_charge_in_the_clean_stack": 0.04}], "largest_move_of_a_host_atom_angstrom": {"within 5 Å": 0.04, "beyond": 0.02}, "hirshfeld_spins": {"Si100": 0.57}, "hyperfine_couplings_MHz": [{"atom": "Si100", "isotope": "Si-29", "isotropic": -283.9, "principal_values": [-422.6, -215.1, -214.2]}, {"atom": "Si103", "isotope": "Si-29", "isotropic": -29.8, "principal_values": [-42.0, -24.3, -23.2]}, {"atom": "Si84", "isotope": "Si-29", "isotropic": -27.3, "principal_values": [-38.1, -22.2, -21.5]}, {"atom": "Si105", "isotope": "Si-29", "isotropic": 20.3, "principal_values": [10.5, 24.2, 26.2]}], "localised_orbitals": [{"eV": 1.25, "spin": "down", "filling": 0.0, "share_on_the_near_atoms": 0.77, "largest_shares": {"Si100": 0.42}}], "included_correction_for_periodic_images_eV": 0.0}], "passivated_in_HSE06": [{"charge": "0", "net_spin_moment_mu_B": 0, "atoms": [{"atom": "N209", "bonds_angstrom": {"Si105": 1.761, "Si92": 1.819, "Si93": 1.848}, "bond_angles_degrees": [111.0, 120.7, 122.4], "iao_charge": -1.01}], "new_bonds_angstrom": {"Si92–N209": 1.82, "Si93–N209": 1.85, "Si105–N209": 1.76}, "largest_move_of_a_host_atom_angstrom": {"within 5 Å": 0.54, "beyond": 0.46}, "included_correction_for_periodic_images_eV": 0.0, "near_atoms_angstrom": {"N209": [0.0, 0.0, 0.0], "Si105": [0.83, -0.65, 1.41], "Si92": [-1.23, -1.0, -0.9], "Si93": [1.03, 1.29, -0.84], "O174": [1.3, 0.67, 2.28], "O200": [0.04, -1.57, 2.54], "Si103": [2.48, -2.17, 0.64], "Si84": [-0.08, -2.44, -2.38], "Si87": [2.5, 0.16, -2.35], "Si82": [-0.21, 2.86, -2.14], "Si99": [-2.47, -2.68, 0.33], "Si83": [-2.82, 0.09, -2.34], "Si101": [2.79, 2.59, 0.33], "Si95": [1.41, -3.59, -0.97], "O208": [-1.34, -3.75, 0.82], "O107": [-3.31, 2.44, -0.49], "Si79": [1.22, -1.15, -3.8]}}], "charges_tried_and_not_held_with_the_passivant": {"HSE06": {"+1": "a hole lay in the stack's own filled states, wholly or in part"}, "r²SCAN": {"+1": "a hole lay in the stack's own filled states, wholly or in part", "−1": "an electron lay in the stack's own empty states, wholly or in part", "−2": "an electron lay in the stack's own empty states, wholly or in part"}}, "run_times": ["r²SCAN relaxation in our DFT code, 13 runs (207 to 208 atoms): 37 to 323 s each on 16 vCPUs (AMD EPYC, Intel Xeon 6975P-C).", "search of the defect's forms with the learned potential PET-MAD, 2 runs (207 atoms): 206 to 245 s each on 16 vCPUs (AMD EPYC, Intel Xeon).", "r²SCAN single point with a search for lower states in our DFT code, 5 runs (207 to 208 atoms): 67 to 292 s each on 16 vCPUs (AMD EPYC, Intel Xeon 6975P-C).", "r²SCAN rough single points on the proposed forms in our DFT code, 3 runs (207 atoms): 13 to 55 s each on 16 vCPUs (AMD EPYC, Intel Xeon).", "HSE06 relaxation in our DFT code (208 atoms): 17 s on one H200.", "HSE06 single point with a search for lower states in our DFT code, 4 runs (207 to 208 atoms): 24 to 36 s each on one H200.", "HSE06 relaxation in our DFT code, 4 runs (207 atoms): 138 to 1,292 s each on 16 vCPUs (AMD EPYC, Intel Xeon Platinum 8488C).", "HISS single point with a search for lower states in our DFT code, 4 runs (207 to 208 atoms): 42 to 53 s each on one H200.", "TASK single point with a search for lower states in our DFT code, 4 runs (207 to 208 atoms): 72 to 153 s each on 16 vCPUs (AMD EPYC).", "HSE06 relaxation in our DFT code (207 atoms): 14 s on one H100.", "HSE06 single point with a search for lower states in our DFT code (207 atoms): 1,851 s on 16 vCPUs (AMD EPYC 9755).", "HISS single point with a search for lower states in our DFT code (207 atoms): 912 s on 16 vCPUs (Intel Xeon)."]}